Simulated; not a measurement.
{"formula": "SrCaSn", "space_group": "Pnma", "property": "point defect", "of": {"defect": "Sn vacancy"}, "method": {"name": "DD-RSH-CAM supercell at one k-point, with the atoms held where r²SCAN left them after a search in PBEsol, and corrected for its size", "program": "VASP 6.6.1, with our DFT code for the band gap and the permittivities, our DFT code for the step to the valence-band top, and pydefect 0.10.1 for the correction", "known_error": "Seven anion vacancies' levels were 0.2 eV from measured ones on average. Any check of this hybrid's levels against measurement, here or in the notes, used r²SCAN's step from the supercell's highest filled level to the valence-band top. None was repeated with the hybrid's own step, which is used here. That step is calculated in our DFT code, and is taken to be the same in VASP."}, "notes": ["Charges from +4 to 0 were calculated, in a supercell of 48 atoms whose images lie 12.8 Å apart. There, at one mean-value k-point, away from Γ, VASP relaxed ten defect structures with PBEsol, and then, with r²SCAN, the best at each charge that the defect held. A relaxation stops, often at its first step in the second functional, once it is predicted to gain under 4 meV more in the first or 8 meV in the second, and that gain is counted. One that runs out of steps may have up to 50 meV left. The size correction (after Kumagai and Oba) uses a static permittivity of 22 to 23 by axis."], "caution": "Some of these results are doubtful; see the notes after them.", "structure": {"cell": {"a": 8.455, "b": 5.17, "c": 9.609}, "sites": [["Sr", "4c", 0.0211, 0.25, 0.1821], ["Ca", "4c", 0.1488, 0.25, 0.5714], ["Sn", "4c", 0.2652, 0.25, 0.8916]], "relaxed_in": "r²SCAN", "starting_structure": "a measured one from the Crystallography Open Database"}, "values": {"host_band_gap_eV": 0.61, "stable_charges": [2, 1, 0], "further_charges_may_be_stable": true, "transition_levels": [{"charges": "+2/+1", "above_valence_band_eV": 0.43, "below_conduction_band_eV": 0.18}, {"charges": "+1/0", "above_valence_band_eV": null, "below_conduction_band_eV": null}]}, "ground_state": {"method": "r²SCAN", "program": "our DFT code", "energy_above_hull_meV_per_atom": 0, "magnetic_order": "none"}, "notes_on_the_results": {"notes": ["VASP then ran DD-RSH-CAM on four of the defect's structures and on the perfect cell, with the atoms held. Those are the states that were stable in r²SCAN or might become so, and the hybrid hasn't tested any other charge. The valence-band top is the perfect cell's highest level, moved by DD-RSH-CAM's own step from its k-point to the true top, and the gap of 0.6 eV is DD-RSH-CAM's by our DFT code. These values leave out spin–orbit coupling, which narrows the ground state's gap by 0.04 eV. The step from the perfect cell's highest filled level to the valence-band top is 0.12 eV, by two DD-RSH-CAM runs in our DFT code on r²SCAN's structures: the perfect supercell at its one k-point, and the crystal's own cell on a k-mesh. Having only one k-point shifts that level, usually downwards through the exact exchange, and counting the step from it cancels that error. DD-RSH-CAM's share of exact exchange falls from 100% at short range to 8% at long range, which is the inverse of the crystal's electronic permittivity, and is half way between at 0.4 Å.", "As the Fermi level rises through the gap, the defect's charge goes from +2 to +1, then 0. (+2/+1) lies 0.43 eV above the valence-band top and 0.18 eV below the conduction-band bottom. (+1/0) isn't settled: at a charge of 0, a further electron may well be held like the one before it, but this method can't show by how much. It isn't known whether the defect can turn negative.", "Counting from the valence-band top, the study from r²SCAN's energies, in HSE06's gap of 0.7 eV, has (+2/+1) at 0.39 eV; (+1/0) not settled. That puts (+2/+1) 0.28 eV below HSE06's conduction-band bottom.", "At a charge of +2, its 4 nearest Ca (at first 3.19 to 3.26 Å away) move by under 0.05 Å on average, and its 5 nearest Sr (at first 3.47 to 3.74 Å away) move about 0.15 Å outwards. At a charge of +1, with one unpaired electron and 61% of the atoms' spin on three Sr and three Ca, its 4 nearest Ca (at first 3.19 to 3.26 Å away) move about 0.1 Å inwards, and its 5 nearest Sr (at first 3.47 to 3.74 Å away) move about 0.15 Å outwards.", "These further numbers aren't settled. By DD-RSH-CAM's own states, at +3, +2, +1 and 0, (+1/0) lies 0.07 eV inside the conduction band. The energy of so spread an electron depends on the cell. At its one k-point, the perfect crystal's lowest empty level lies 0.41 eV above the conduction-band bottom, and the electron gains up to 0.12 eV by exchange with itself.", "The remaining notes are on the crystal's structure and ground state.", "At its size, the gap in r²SCAN is typically 20 to 40% too narrow, by our tests, and can be under half the real one."]}, "run_times": {"this_property": ["Our DFT code, r²SCAN DFPT permittivity and Born charges with their ground state (12 atoms, 90 k-points, further k-points of its own for the field's response): 88 s on 16 vCPUs (AMD EPYC).", "Our DFT code, RPA@r²SCAN dielectric matrix at one q-point with its ground state (12 atoms, 2 k-points, 1,752 empty bands, 150 eV screening cutoff): 1.7 min on 16 vCPUs (Intel Xeon).", "Our DFT code, DD-RSH-CAM single point (12 atoms, 54 k-points): 92 s on 32 vCPUs (Intel Xeon).", "Our DFT code, DD-RSH-CAM's screened stand-in single point with band energies (12 atoms, 54 k-points, bands at 4 k-points): 1.9 min on 32 vCPUs (AMD EPYC).", "Our DFT code, r²SCAN single point, 2 runs (12 atoms): 11 s (24 k-points) and 19 s (90 k-points) on 4 vCPUs (AMD EPYC).", "Our DFT code, HSE06 single point with band energies (12 atoms, 54 k-points, bands at 4 k-points): 2.5 min on 32 vCPUs (AMD EPYC).", "Our DFT code, r²SCAN single point with band energies (12 atoms, 54 k-points, bands at 4 k-points): 13 s on 4 vCPUs (AMD EPYC).", "Our DFT code, r²SCAN DFPT Γ-point phonons, permittivity and Born charges with their ground state (12 atoms, 90 k-points, further k-points of its own for the field's response): 2.3 min on 16 vCPUs (AMD EPYC).", "pydefect, finite-size charge corrections, 13 runs: 2 to 4 s each on 4 vCPUs, summing to 30 s.", "Our DFT code, DD-RSH-CAM single point of the perfect supercell for the step to the valence-band top (48 atoms, 1 k-point): 18 s on 16 vCPUs (Intel Xeon).", "Our DFT code, DD-RSH-CAM single point with band edges for the step to the valence-band top (12 atoms, 45 k-points): 18 s on 16 vCPUs (Intel Xeon).", "Its runs, timed or not, include those on the perfect crystal, and the semilocal search for the defect's structures."]}}